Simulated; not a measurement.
{"formula": "LiPO3", "space_group": "P2_1/c", "property": "band gap", "method": {"name": "HSE06, without phonons or spin–orbit coupling, but for the values that name the coupling", "program": "dft"}, "values": {"band_gap_eV": 7.64, "gap_type": "direct", "valence_top_at": "Γ", "conduction_bottom_at": "Γ", "least_direct_gap_eV": 7.64, "band_gap_with_spin_orbit_eV": 7.64}, "structure": {"cell": {"a": 5.345, "b": 16.985, "c": 8.808, "beta": 117.03}, "sites": [["Li", "4e", 0.0967, 0.1904, 0.2804], ["Li", "4e", 0.0716, 0.5204, 0.3705], ["Li", "4e", 0.1844, 0.1569, 0.9435], ["P", "4e", 0.3823, 0.599, 0.1893], ["P", "4e", 0.3801, 0.6909, 0.9045], ["P", "4e", 0.4969, 0.5634, 0.7201], ["O", "4e", 0.1306, 0.7186, 0.7498], ["O", "4e", 0.1567, 0.6034, 0.2441], ["O", "4e", 0.1885, 0.5586, 0.6045], ["O", "4e", 0.26, 0.6328, 0.0001], ["O", "4e", 0.3078, 0.0669, 0.8577], ["O", "4e", 0.3335, 0.1323, 0.1986], ["O", "4e", 0.4165, 0.2466, 0.4705], ["O", "4e", 0.4168, 0.5087, 0.1478], ["O", "4e", 0.4324, 0.1341, 0.6487]], "relaxed_in": "r²SCAN", "starting_structure": "a measured one from the Crystallography Open Database"}, "ground_state": {"method": "r²SCAN", "program": "dft", "energy_above_hull_meV_per_atom": 0, "band_gap_eV": 6.45, "magnetic_order": "none"}, "notes_on_the_results": {"notes": ["Spin–orbit coupling doesn't change the gap in r²SCAN on this structure, and so is taken not to change HSE06's."], "on_the_method": {"known_error": "In our tests on 19 crystals other than halides to which it gave over 6 eV, HSE06 missed the measured gap, mostly an edge of absorption, by 0.65 eV on average, and was usually too narrow."}}, "run_times": {"this_property": ["HSE06 single point with band energies (60 atoms, 10 k-points, bands at 6 k-points): 35 s on 32 vCPUs (AMD EPYC).", "r²SCAN+SOC single point with band energies (60 atoms, 18 k-points, with a search for the band edges over many further k-points): 49 s on 16 vCPUs (AMD EPYC).", "Together these used 32 vCPU-minutes.", "Of these, the runs added for a study of the band edges with spin–orbit coupling (methods run: r²SCAN+SOC) used 13 vCPU-minutes.", "A calculation may also rest on runs that weren't added for it."]}}